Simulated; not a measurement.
{"formula": "CaWO4", "space_group": "I4_1/a", "property": "point defect", "of": {"defect": "interstitial O"}, "method": {"name": "r²SCAN supercell at one k-point, searched from several starting structures in PBEsol, corrected for its size, and set against HSE06's band edges", "program": "VASP 6.6.1, with our DFT code for the band edges and the permittivity, and pydefect 0.10.1 for the correction", "known_error": "This sort of defect wasn't checked systematically, but donors' levels deeper than 0.1 eV were 0.4 eV from measured ones on average, and anion vacancies' 0.6 eV, and localised holes were up to 0.8 eV too deep; formation energies were 0.5 eV off for Schottky and Frenkel pairs, nearly all in halides, and a like calculation of neutral oxygen vacancies was 0.8 eV off."}, "notes": ["Charges from +2 to −2 were calculated, in a supercell of 60 atoms whose images lie 10.0 Å apart. There, at one mean-value k-point, away from Γ, VASP relaxed 16 defect structures with PBEsol, and then, with r²SCAN, the best at each charge that the defect held. A relaxation stops, often at its first step in the second functional, once it is predicted to gain under 4 meV more in the first or 8 meV in the second, and that gain is counted. One that runs out of steps may have up to 50 meV left. The size correction (after Kumagai and Oba) uses a static permittivity of 9.3 to 10.9 by axis.", "The remaining notes are on the crystal's structure and ground state.", "In a wide-gap oxide of Ti, V, Nb, Ta, Mo or W, the gap in r²SCAN is typically 0 to 15% below the measured edge of absorption, by our tests."], "caution": "Some of these results are doubtful; see the notes after them.", "values": {"host_band_gap_eV": 5.68, "stable_charges": [1, 0, -1, -2], "further_charges_may_be_stable": true, "transition_levels": [{"charges": "+1/0", "above_valence_band_eV": 1.12, "below_conduction_band_eV": 4.57}, {"charges": "0/-1", "above_valence_band_eV": null, "below_conduction_band_eV": null}, {"charges": "-1/-2", "above_valence_band_eV": 3.21, "below_conduction_band_eV": 2.48, "kind": "hole localised at the defect"}], "formation_energy_with_fermi_level_at_valence_band_top_eV": {"+1": 1.62, "0": 2.74, "-1": 5.47, "-2": 8.68}, "formation_energy_with_fermi_level_in_mid_gap_eV": 2.63, "growth_for_these_energies": {"favours_the_defect": "most", "chemical_potentials_from_elements_at_0_K_eV": {"O": -1.1}, "in_equilibrium_with": ["O₂ gas at 1000 K and 1 bar"]}, "opposite_growth": {"chemical_potentials_from_elements_at_0_K_eV": {"O": -3.53}, "in_equilibrium_with": ["elemental W", "solid Ca₃WO₆ from the Materials Project"], "adds_to_formation_energy_eV": 2.43}, "unpaired_electrons": {"+1": 1, "0": 0, "-1": 1, "-2": 0}, "capture_of_a_carrier": {"charge_before": -1, "captures": "electron", "zero_phonon_line_eV": 2.48, "relaxation_energy_eV": 1.49, "mean_phonon_energy_meV": 59, "huang_rhys_factor": 25.5, "classical_barrier_to_nonradiative_capture_eV": 0.16, "emission_peak_if_radiative_eV": 0.99, "emission_width_at_300_K_eV": 0.77}}, "structure": {"origin_choice": 2, "cell": {"a": 5.243, "c": 11.341}, "sites": [["Ca", "4a", 0, 0.25, 0.125], ["W", "4b", 0, 0.25, 0.625], ["O", "16f", 0.1535, 0.0087, 0.711]], "relaxed_in": "r²SCAN", "starting_structure": "a calculated one from the Materials Project"}, "ground_state": {"method": "r²SCAN", "program": "our DFT code", "energy_above_hull_meV_per_atom": 0, "magnetic_order": "none"}, "notes_on_the_results": {"notes": ["Aligned by the mean electrostatic potential, HSE06's valence-band top lies 0.70 eV below r²SCAN's, and its conduction-band bottom 0.45 eV above r²SCAN's, whose gap is 4.53 eV with the supercell's settings. These values leave out spin–orbit coupling, which narrows the ground state's gap by 0.04 eV. Unless it is said below, a deep level stays put while those edges move, so its depth changes by that edge's shift.", "The level (0/−1) isn't settled, since if the localised hole comes out too deep, it comes out too near the valence band. The crossing (0/−2) doesn't depend on that, and lies 2.97 eV above the valence-band top. At the level (−1/−2) the hole is localised on a pair of O that were 2.39 Å apart. Its energy is taken from the orbital that it empties, in the distorted cell with that orbital filled, since r²SCAN would spread it out, and moves with the valence-band top from r²SCAN to HSE06.", "At a charge of −2, it has 2 W at 1.97 to 2.08 Å, 1 O at 2.39 Å and 1 Ca at 2.41 Å. At a charge of 0, it has 1 O at 1.51 Å. At a charge of +1, with one unpaired electron and 74% of the atoms' spin on two O, it has 1 O at 1.36 Å. At a charge of +2, it has 1 O at 1.35 Å. At a charge of −1 the defect has the localised hole. It is shared by two O, which close from 2.39 to 2.08 Å and hold 41% of its orbital each.", "From its element at 0 K, whatever else that would form, it costs 1.10 eV less.", "At a charge of −1 the defect can capture an electron from the conduction-band bottom, which frees 2.48 eV. The atoms then move, by 5.2 amu^½ Å in mass-weighted distance, and give 1.49 eV to phonons, so the emission peaks at 0.99 eV. Of that relaxation, 0.33 eV is the correction for the cell's size, mostly for the ions' polarisation beyond it. The motion and its forces are only those within the cell. By the forces that set off that motion, the phonons' mean energy is 59 meV, and so the Huang–Rhys factor is 25. That makes the band 0.70 eV wide at half its height in the cold, and 0.77 eV at 300 K. The two states' parabolas cross 0.16 eV up, which is the classical barrier to capture without light. Any error in HSE06's gap passes into these energies. Stiff modes rule the phonons' mean energy, so the Huang–Rhys factor is a lower bound. The electron is taken from its band's edge, though by this method it first traps itself in this crystal, by 0.81 eV, which would lower the zero-phonon line by as much. In our tests in GaN, this method's emission peaks were 0.15 to 0.9 eV too low.", "At a charge of +2, but for the move of the valence-band top to HSE06's, holes are bound hardly more deeply than in the perfect crystal, if at all, and may lie on the host. So that charge isn't counted. By this method a hole also traps itself in the perfect crystal, by 0.46 eV, so no more than the rest of its depth binds it to the defect. Whether a charge more positive than +1 is stable isn't known, since that turns on an energy that this method can't give.", "These numbers aren't settled, and are only for information. With the Fermi level at the valence-band top, the formation energy came out at 1.44 eV at a charge of +2. Counted from the valence-band top, the runs put the level (+2/+1) at 0.18 eV and the level (0/−1) at 2.73 eV.", "O₂ is taken as no richer than at 1000 K and 1 bar, and all else is at 0 K. With the Fermi level less than 1.35 eV below the conduction-band bottom its energy is below zero, so it would form until it had pushed the Fermi level back.", "The charge −1 is stable by only 0.24 eV, which is within this method's error, so it may not be stable at all. Each charge's spin was chosen in PBEsol, at a k-point that splits degenerate levels, so a higher one may be the true one. Only its likeliest places were calculated, so a lower one may have been missed. Only the nearest neighbours are listed, so longer bonds may be left out. In such a compound of W, HSE06's gap may be too wide as well as too narrow, and the levels' depths err with it. The edges' error also passes into the formation energies of charged states, and of those with a shallow or localised carrier.", "The remaining notes are on the crystal's structure and ground state.", "The crystal's relaxation began in space group C2/c with 12 atoms in the primitive cell, and ended within 0.03 Å of the higher symmetry of space group I4_1/a.", "An estimate puts this formula's other structure higher. It rests on a stored DFT result in our DFT code's r²SCAN+rVV10, shifted by a fit to the scale of our DFT code's r²SCAN. Only the shift depends on a structure that a learned potential relaxed."]}, "run_times": {"this_property": ["Our DFT code, r²SCAN single point, 2 runs (12 atoms): 8 s (60 k-points) and 14 s (245 k-points) on 4 vCPUs (AMD EPYC).", "Our DFT code, HSE06 single point with band energies (12 atoms, 32 k-points, bands at 2 k-points): 32 s on 16 vCPUs (AMD EPYC).", "Our DFT code, r²SCAN single point with band energies (12 atoms, 128 k-points, bands at 4 k-points): 10 s on 4 vCPUs (AMD EPYC).", "Our DFT code, r²SCAN DFPT Γ-point phonons, permittivity and Born charges with their ground state (12 atoms, 60 k-points, 60-point k-mesh for the density and further k-points of its own for the field's response): 18 s on 16 vCPUs (AMD EPYC).", "pydefect, finite-size charge corrections, 24 runs: 2 to 3 s each on 4 vCPUs (AMD EPYC), summing to 59 s.", "Its runs, timed or not, include those on the perfect crystal, and any on an element, but not those behind its hull of competing phases."]}}